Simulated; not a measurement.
{"formula": "LiTl2CoF6", "space_group": "Immm", "property": "relaxed structure and formation energy", "method": {"name": "r²SCAN+U (U = 2.3 eV on Co)", "program": "our DFT code", "known_error": "On oxides and halides with a U in our tests, it missed measured formation enthalpies by 0.03 eV per atom and volumes by 1% on average. Its competing phases and elements may have used any of our builds. Put on one zero, their energies agreed within 0.13 meV per atom in nine of ten, but about one magnetic run in fifty ended in another state."}, "notes": ["A learned potential took the relaxation's first steps, and DFT finished it. No distortion of lower symmetry was looked for, except any that an order of spins or orbitals brings, so the crystal may be unstable against one.", "The values with spin–orbit coupling rest on a further run, with no atom moved and the spins started along c. All the others leave it out. In our tests on six compounds, our DFT code and VASP differed by 0.01 eV per atom on average in the coupling's effect on the formation energy.", "The hull is built from a list of measured and predicted phases of these elements, in the same method. Most of those were relaxed by a learned potential and then loosely by DFT, which in a few left the potential's cell as it was.", "The energies of the metals with a U, and of O₂, F₂ and Cl₂, each have a shift that is fitted to measured formation enthalpies.", "In our tests on fluorides of Cr and Co, the method favoured the metal's higher valence by about 0.2 eV per metal atom, which bears on the energy above the hull.", "A label such as F1 counts that element's sites, in the structure's order.", "The formation energy is relative to bcc Li, hcp Tl, Co's fitted energy and F₂'s fitted energy.", "Its gap is called direct or indirect in the zone of the magnetic cell, which is twice as large as the crystal's primitive cell and folds its bands.", "In our tests on five chlorides and bromides, the gap in r²SCAN with a U was up to 1.5 eV too narrow. We have tested no fluoride, whose gap may be several eV too narrow.", "r²SCAN+U can choose the wrong magnetic order, or give one to a crystal that really has none.", "With a U, an order of the d orbitals can distort a crystal far more than it really does."], "caution": "Some of these results are doubtful; see the notes after them.", "structure": {"cell": {"a": 5.798, "b": 5.829, "c": 8.171}, "sites": [["Li", "2a", 0, 0, 0], ["Tl", "4j", 0.5, 0, 0.2508], ["Co", "2c", 0.5, 0.5, 0], ["F", "4i", 0, 0, 0.2586], ["F", "8n", 0.2692, 0.2629, 0]], "relaxed_in": "r²SCAN+U (U = 2.3 eV on Co)", "before_relaxation": {"source": "a calculated one from the Open Quantum Materials Database", "space_group": "Fm-3m", "cell": {"a": 8.014}, "sites": [["Li", "4a", 0, 0, 0], ["Tl", "8c", 0.25, 0.25, 0.25], ["Co", "4b", 0.5, 0.5, 0.5], ["F", "24e", 0.2567, 0, 0]]}}, "values": {"formation_energy_eV_per_atom": -2.306, "energy_above_hull_meV_per_atom": 47, "band_gap_eV": 0.99, "gap_is_direct": false, "least_direct_gap_eV": 1.07, "density_g_per_cm3": 7.08, "volume_Å3_per_atom": 13.81, "magnetic_order": "antiferromagnetic", "kind_of_order_is_decided_in_this_method": true, "net_moment_μB_per_formula_unit": 0.0, "formation_energy_with_spin_orbit_eV_per_atom": -2.266, "band_gap_with_spin_orbit_eV": 0.98, "dimensions_of_bonding": 3, "is_polar": false, "nearest_neighbours_Å": {"Co–F": 1.92, "Li–F": 2.11, "Tl–F": 2.89}, "neighbours": {"Li": "6 F (2 at 2.11 and 4 at 2.19 Å) [LiF₆ octahedron]", "Tl": "12 F at 2.89 to 2.92 Å [TlF₁₂ cuboctahedron]", "Co": "6 F (4 at 1.92 and 2 at 1.97 Å) [CoF₆ octahedron]", "F1": "1 Co at 1.97 Å, 1 Li at 2.11 Å and 4 Tl (2 at 2.90 and 2 at 2.92 Å)", "F2": "1 Co at 1.92 Å, 1 Li at 2.19 Å and 4 Tl (2 at 2.89 and 2 at 2.91 Å)"}, "shortest_distances_of_other_pairs_Å": {"Tl–Co": 3.54, "Li–Tl": 3.55}, "lowest_mixture_of_other_formulas": [{"formula": "TlCoF3", "space_group": "Pm-3m", "share_of_atoms": 0.5, "formation_energy_eV_per_atom": -2.211, "structure_is_from": "the Materials Project"}, {"formula": "Tl3F5", "space_group": "Pnma", "share_of_atoms": 0.2, "formation_energy_eV_per_atom": -2.02, "structure_is_from": "Alexandria"}, {"formula": "LiF", "space_group": "Fm-3m", "share_of_atoms": 0.15, "formation_energy_eV_per_atom": -3.182, "structure_is_from": "the Materials Project"}, {"formula": "LiTlF4", "space_group": "I4_1/a", "share_of_atoms": 0.15, "formation_energy_eV_per_atom": -2.443, "structure_is_from": "OQMD"}], "energy_above_that_mixture_meV_per_atom": 47}, "notes_on_the_results": {"notes": ["The crystal's structure is within 0.1 Å of space group Fm-3m.", "The crystal's relaxation began in space group Fm-3m with 10 atoms in the primitive cell, and didn't keep that symmetry.", "Through its 6 F, Li shares faces with 8 Tl, and corners with 6 Co. Through its 12 F, Tl shares faces with 4 Li, 6 Tl and 4 Co, and corners with 12 Tl. Through its 6 F, Co shares faces with 8 Tl, and corners with 6 Li.", "Another structure of this formula, one from OQMD in space group R-3m, lies 7 meV per atom below the crystal. That structure has a formation energy of −2.313 eV per atom and 14.2 Å³ per atom, and is listed with 20 atoms in its primitive cell. On its own mesh of k-points, that structure's gap is 1.4 eV in r²SCAN+U (a full calculation may find another magnetic order, and a gap that differs by about 1 eV).", "Occupations of the d shells' natural orbitals, out of 1 for each spin, with U = 2.3 eV on Co: Co, majority 1.00 × 3, 0.99 × 2 and minority 1.00, 0.26, 0.23, 0.13, 0.12.", "The electrons with a U may settle in several states, and this is the lowest that a search found in this cell. The orbitals with a U have less symmetry than the starting structure, and the atoms were free to follow."]}, "run_times": {"relaxation_and_ground_state": ["The learned potential PET-OMat, first guess at the structure, which DFT may not use (10 atoms): 11 s on 4 vCPUs (Intel Xeon).", "Our DFT code, r²SCAN+U single point (10 atoms, 4×4×4 k-mesh, spin-polarised): 17 s on 4 vCPUs (Intel Xeon).", "Our DFT code, r²SCAN+U search for the lowest filling of the orbitals, 3 runs (spin-polarised, light settings): from 16 s (20 atoms, 8 k-points) to 96 s (10 atoms, 16 k-points) on 4 vCPUs (Intel Xeon), summing to 3.0 min.", "Our DFT code, r²SCAN+U single point, 16 runs: from 8 s (10 atoms, 48 k-points, light settings) to 22 s (20 atoms, 24 k-points, spin-polarised, light settings) on 4 vCPUs (Intel Xeon), summing to 4.3 min.", "Our DFT code, r²SCAN+U relaxation, 2 runs (10 atoms, 4×4×4 k-mesh, 9 steps): 30 s and 45 s (spin-polarised) on 4 vCPUs (Intel Xeon).", "Our DFT code, r²SCAN+U relaxation, 5 runs: from 4 s (10 atoms, 7×7×7 k-mesh, 2 steps) to 27 s (10 atoms, 5×5×5 k-mesh, spin-polarised, 9 steps) on 16 vCPUs, summing to 72 s.", "Our DFT code, r²SCAN+U single point with band energies, 2 runs (20 atoms, 150 k-points, spin-polarised): 15 s (bands at 73 k-points) and 17 s (bands at 27 k-points) on 16 vCPUs.", "Our DFT code, r²SCAN+U single point with band energies (20 atoms, 24 k-points, bands at 13 k-points, spin-polarised): 31 s on 4 vCPUs (Intel Xeon).", "Our DFT code, r²SCAN+U+SOC single point with band energies (20 atoms, 24 k-points, bands at 13 k-points): 26 s on 16 vCPUs (Intel Xeon).", "Together these used 72 vCPU-minutes."]}}